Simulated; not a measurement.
{"step": "the O vacancy + H₂ → 2 H on its cations", "site": "a vacancy of O", "place": "1.5 Å into the amorphous InGaZnO₄ from interface 1, amorphous InGaZnO₄ under amorphous Al₂O₃", "stack": "amorphous Al₂O₃ on amorphous InGaZnO₄", "series": ["the reactions of one O vacancy (at O117, a vacancy of O) in a stack of amorphous Al₂O₃ on amorphous InGaZnO₄, by the reagent", "the step the O vacancy + H₂ → 2 H on its cations, at the O vacancy of amorphous InGaZnO₄ in a stack of amorphous Al₂O₃ on amorphous InGaZnO₄, by its depth at interface 1, amorphous InGaZnO₄ under amorphous Al₂O₃", "the O vacancy + H₂ → 2 H on its cations, at the vacancy that O117 leaves in a stack of amorphous Al₂O₃ on amorphous InGa₃Zn₂O₈, and in stacks made from the same glass, by the channel's share of In among In and Ga"], "model": "The clean cell has 270 atoms and is 11.0 × 11.0 Å in the plane. It repeats 14 Å of amorphous InGaZnO₄ and 11 Å of amorphous Al₂O₃, with no vacuum. The periodic stack has 14 Å of amorphous InGaZnO₄ and 11 Å of amorphous Al₂O₃, with two abrupt interfaces and no hydrogen. Both glasses were melted and quenched together, with walls to keep their cations from mixing, on the learned potential NEP89, and then annealed on the learned potential PET-MAD, while a restraint kept the layers from polarising along the normal. This one was chosen from 8 that r²SCAN relaxed, by their energies, gaps, built-in fields and odd coordinations. r²SCAN aged it by keeping whichever of 630 local disturbances lowered it, and relaxed its atoms and its period at a fixed area. The disorder of so small a cell leaves a built-in field of about 0.4 V/nm in the amorphous InGaZnO₄, in r²SCAN. It is one model of many possible local structures.", "method": "Plane-wave PAW DFT in our DFT code, with waves that fade out about a cutoff of 510 eV and end at 561, the one k-point (¼, ¼, ¼) and 0.01 eV of Gaussian smearing. A model of springs sketched routes for this step, with its possible partners and the sides from which they meet. A learned potential followed those, and proposed 2 routes. The meta-GGA r²SCAN took a single point at each one's top, and relaxed the ends of each, with all atoms free in a fixed lattice. It ran a climbing-image nudged elastic band of five inner images on 1 of them. That path dipped under an end, so it was run again from the dip. The screened hybrid HSE06 then relaxed that route's ends and band again. The values in the double range-separated hybrid HISS are single points on HSE06's structures. The values in r²SCAN+rVV10 and the GGA RPBE are single points on r²SCAN's structures. The periodic images of each stage's fitted dipole are removed by this study's own model of layered dielectrics. Every functional's start, top and end were solved with a search for lower electronic states. This is one step at one site of one model, and another mechanism can be lower. The energies have no vibrations, tunnelling or temperature.", "known_errors": "Against 10 measured activation energies of H₂'s reaction with dangling bonds and of the H's loss, with zero-point terms, HSE06 was 0.35 eV off on average (16% of their size). That missed our marks, but beat predicting no change between like cases. The others' mean misses were: HISS 0.36 eV (17%), r²SCAN 0.39 eV (18%). At the Si and Ge of a channel, its barriers counted from H₂ in the gas were on average 0.33 eV too low (21%), and its energies to free an H atom 0.48 eV too high (18%). Some of the measured barriers count from H₂ dissolved in the oxide, which could move that first error by 0.1 eV (6%) either way. Those are all in Si, SiGe, SiC or SiO₂, and no other material's, passivant's or step's energy was checked. In 162 cases drawn at random, a wider search from another seed found a top over 0.1 eV lower in r²SCAN for 11, by up to 1.05 eV (65% of its barrier). In 124 cases, VASP's r²SCAN barrier on the same structures differed by 0.01 eV on average (0.9%). A site alone was relaxed once from the clean stack's structure, with no search for lower forms. ", "notes": ["In HSE06 O130 has left its own site at the start, and lies 0.4 Å from the vacancy's. So the vacancy has moved, and the energies that use the start include that move.", "The two paths differ in whether O82–Al149, Ga8–O130, In25–H271, O82–Al176 and In40–O130 change, so some of the functionals' spread may come from that.", "In HSE06, HISS, r²SCAN, r²SCAN+rVV10 and RPBE the start has two electrons in the stack's own bands, or on atoms further from the site. Its energy then may depend on this thin cell, so no barrier or reaction energy uses it."], "conventions": "The reaction energy is the end's less the start's. Each is this route's own local minimum, with the reactants or the products side by side, and their lowest form can lie well under it. Atoms keep their numbers in the clean stack, but for added ones and the site's own H, which follow those, and z runs across the layers. Each near atom is given in one periodic image, so a bond may cross the cell's edge. An IAO charge is an atom's charge in our DFT code's intrinsic atomic orbitals.", "bonds_in_HSE06": {"broken": ["In25–O130", "O82–Al149", "H271–H272"], "formed": ["Ga8–H271", "In25–H271", "In38–H272", "In39–H272", "O82–Al176", "O130–Al149"]}, "reverse_barrier_eV": {"HSE06": 1.81, "HISS": 2.11, "RPBE": 1.48}, "paths": {"HSE06": {"distance_along_it_angstrom": [0.0, 1.26, 3.32, 5.07, 6.39, 7.99, 9.42], "uncorrected_energy_eV": [0.0, 0.31, 0.55, 1.41, 0.43, -0.06, -0.4], "lengths_angstrom": {"Ga8–H271": [4.24, 4.25, 2.97, 2.27, 1.68, 1.68, 1.71], "In25–O130": [2.2, 2.61, 3.2, 3.5, 3.68, 3.78, 3.64], "In25–H271": [3.02, 2.97, 2.63, 2.07, 1.92, 2.03, 1.94], "In31–H272": [3.69, 3.75, 2.85, 2.84, 3.15, 4.21, 4.77], "In38–H272": [4.23, 4.33, 4.99, 5.25, 4.4, 2.88, 1.98], "In39–H272": [3.4, 3.4, 2.83, 2.04, 1.73, 1.74, 1.84], "O82–Al149": [1.8, 2.14, 2.69, 2.67, 2.7, 2.66, 2.7], "O82–Al176": [2.57, 2.54, 2.1, 2.13, 2.11, 2.14, 2.11], "O130–Al149": [3.17, 1.98, 1.81, 1.78, 1.76, 1.75, 1.76], "H271–H272": [0.74, 0.74, 0.74, 0.92, 2.45, 3.73, 4.59]}}}, "rates": {"about": "Estimates as (kT/h) exp(−barrier/kT), with any zero-point term above, and with no entropy or tunnelling. They are for atoms that already lie as at that end, so the supply of a reactant isn't in them. A barrier under 0.15 eV has none, nor has a path with no top between its ends, or an end that is held or that lies over a dip. The isotope ratio is from the harmonic partition functions of the modes above. An error of 0.1 eV is a factor of 18 at 125 °C, and of 6 at 400 °C.", "reverse at 125 °C": {"log10_per_second": {"HSE06": -9.6, "HISS": -13.4, "RPBE": -5.4}, "spread_in_decades": 8.0, "rate_over_that_with_D_for_every_moving_H": 1.3}, "reverse at 400 °C": {"log10_per_second": {"HSE06": -0.2, "HISS": -2.4, "RPBE": 2.3}, "spread_in_decades": 4.7, "rate_over_that_with_D_for_every_moving_H": 1.1}}, "electrons_in_HSE06": {"gap of amorphous InGaZnO₄, eV": 2.62, "start": {"iao_charges": {"H271": 0.0, "H272": 0.02, "Ga8": 1.12, "In25": 1.3, "In31": 1.21}}, "top": {"iao_charges": {"H271": -0.07, "H272": -0.01, "Ga8": 1.1, "In25": 1.18, "In31": 1.21}, "localised orbitals over the valence edge of amorphous InGaZnO₄": [{"eV": 2.31, "spin": "both", "filling": 1.0, "largest_shares": {"In39": 0.19, "H272": 0.13, "H271": 0.12, "O102": 0.08}}]}, "end": {"iao_charges": {"H271": -0.19, "H272": -0.21, "Ga8": 1.02, "In25": 1.24, "In31": 1.24}, "localised orbitals over the valence edge of amorphous InGaZnO₄": [{"eV": -0.08, "spin": "both", "filling": 1.0, "largest_shares": {"H271": 0.17, "O130": 0.16, "O83": 0.09, "O225": 0.04}}, {"eV": 0.0, "spin": "both", "filling": 1.0, "largest_shares": {"H272": 0.23, "O102": 0.09, "O110": 0.06, "O104": 0.06}}]}}, "ends_in_HSE06": {"start": [{"atom": "H271", "bonds_angstrom": {"H272": 0.742}}, {"atom": "H272", "bonds_angstrom": {"H271": 0.742}}, {"atom": "Ga8", "bonds_angstrom": {"O204": 1.812, "O253": 1.813, "O83": 1.817, "O130": 1.857}, "bond_angles_degrees": [92.4, 105.6, 109.9, 112.8, 113.5, 121.9]}, {"atom": "In25", "bonds_angstrom": {"O106": 2.109, "O225": 2.147, "O122": 2.195, "O130": 2.199, "O229": 2.208}}, {"atom": "In31", "bonds_angstrom": {"O70": 2.054, "O112": 2.068, "O130": 2.113, "O206": 2.17}, "bond_angles_degrees": [84.3, 91.2, 98.2, 120.1, 122.9, 138.4]}], "end": [{"atom": "H271", "bonds_angstrom": {"Ga8": 1.713, "In25": 1.938}, "bond_angles_degrees": [122.5]}, {"atom": "H272", "bonds_angstrom": {"In39": 1.842, "In38": 1.979}, "bond_angles_degrees": [153.1]}, {"atom": "Ga8", "bonds_angstrom": {"H271": 1.713, "O204": 1.818, "O253": 1.844, "O83": 1.868, "O130": 2.201}}, {"atom": "In25", "bonds_angstrom": {"H271": 1.938, "O122": 2.135, "O229": 2.152, "O225": 2.156, "O106": 2.157}}, {"atom": "In31", "bonds_angstrom": {"O130": 1.988, "O70": 2.027, "O112": 2.033, "O206": 2.148}, "bond_angles_degrees": [86.0, 99.2, 100.8, 102.6, 125.9, 132.0]}]}, "near_atoms_in_HSE06_angstrom": {"start": {"H272": [-1.81, -0.86, 0.56], "H271": [-1.35, -0.61, 0.03], "In39": [-0.09, -0.63, -2.37], "O102": [0.41, -2.11, -0.92], "O130": [0.76, 0.92, 0.62], "In25": [-0.17, 0.52, 2.58], "O106": [-1.68, 1.64, 1.62], "In31": [-0.29, 2.3, -0.58], "Ga7": [0.32, -2.64, 0.82], "O70": [-1.39, 0.95, -1.68], "O225": [0.09, -1.59, 2.31], "Ga8": [2.59, 0.72, 0.91], "O218": [1.46, 0.7, -2.46], "O83": [3.0, -0.84, 1.76], "O253": [3.79, 0.88, -0.43], "O264": [-3.26, -1.37, 1.93], "Al149": [1.63, 3.5, 2.25], "Zn43": [-3.34, 0.73, -1.67], "O204": [2.63, 2.09, 2.09], "Ga2": [0.59, -3.59, -2.1], "O134": [-0.03, 3.26, 2.75], "O193": [-4.21, 0.7, 0.05], "O112": [-1.11, 4.0, 0.26], "O122": [-1.62, -0.25, 4.03], "Ga14": [-2.79, -3.1, 1.56], "O206": [-0.04, 3.31, -2.49], "Zn44": [-4.48, -1.18, 0.16], "O72": [0.7, -2.41, -3.58], "O229": [1.08, 1.34, 4.2], "O104": [-3.8, -1.1, -2.4], "O138": [-3.57, -2.99, -0.21], "O241": [-1.06, -4.44, -1.96], "In38": [-3.12, -3.31, -2.62], "O110": [-2.4, -2.64, -4.46], "O82": [2.27, 3.75, 3.91], "Al176": [2.7, 3.77, 6.45]}, "top, those over 0.1 Å from the start": {"H272": [0.0, 0.0, 0.0], "H271": [0.45, 0.2, 0.78], "In39": [-0.36, -0.38, -1.97], "O102": [0.59, -2.23, -0.89], "O130": [1.36, 2.33, 0.21], "In25": [-0.16, 0.45, 2.74], "In31": [-0.34, 2.7, -0.78], "O70": [-1.66, 1.56, -1.75], "O225": [0.06, -1.69, 2.34], "Ga8": [2.62, 0.86, 0.92], "O218": [1.36, 0.67, -2.68], "O264": [-3.19, -1.32, 1.87], "Al149": [1.5, 3.28, 1.72], "Zn43": [-3.52, 1.01, -1.7], "O204": [2.66, 2.08, 2.24], "O112": [-1.15, 4.17, 0.33], "O206": [0.07, 3.52, -2.68], "Zn44": [-4.4, -1.17, 0.0], "O72": [0.67, -2.59, -3.74], "O104": [-3.89, -0.98, -2.32], "O82": [2.27, 3.7, 4.23], "Al176": [2.68, 3.77, 6.32]}, "end, those over 0.1 Å from the start": {"H272": [-1.68, -1.9, -2.0], "H271": [0.88, 0.34, 1.08], "In39": [-0.31, -0.71, -2.32], "O102": [0.62, -2.08, -0.84], "O130": [1.41, 2.51, 0.12], "In25": [-0.12, 0.48, 2.73], "O106": [-1.53, 1.62, 1.56], "In31": [-0.4, 2.51, -0.7], "Ga7": [0.41, -2.63, 0.89], "O70": [-1.44, 1.07, -1.69], "Ga8": [2.53, 0.81, 0.95], "O218": [1.32, 0.58, -2.57], "O83": [3.11, -0.78, 1.75], "O264": [-3.17, -1.31, 1.89], "Al149": [1.52, 3.33, 1.68], "Zn43": [-3.39, 0.81, -1.69], "O204": [2.65, 2.11, 2.23], "Ga2": [0.64, -3.55, -2.01], "O134": [0.06, 3.3, 2.69], "O112": [-1.21, 4.1, 0.27], "O206": [-0.04, 3.36, -2.64], "O104": [-3.92, -0.98, -2.44], "O241": [-0.97, -4.48, -1.93], "In38": [-3.08, -3.18, -2.57], "O110": [-2.54, -2.64, -4.56], "O82": [2.29, 3.71, 4.24], "Al176": [2.7, 3.78, 6.31]}}, "run_times": ["r²SCAN relaxation in our DFT code (270 atoms): 71 s on 16 vCPUs (AMD EPYC).", "r²SCAN single point with a search for lower states in our DFT code, 5 runs (269 to 271 atoms): 135 to 307 s each on 16 vCPUs (AMD EPYC).", "sketches of the reaction's routes from a model of springs: 6 s on 2 vCPUs (AMD EPYC).", "searches for saddles and their ends with a learned potential, and not DFT (271 atoms): 107 s on one shared H100.", "r²SCAN single point in our DFT code, 2 runs (271 atoms): 61 to 82 s each on 16 vCPUs (AMD EPYC, Intel Xeon).", "r²SCAN relaxation of a reaction's end in our DFT code, 7 runs (269 to 271 atoms): 55 to 166 s each on 16 vCPUs (AMD EPYC).", "r²SCAN elastic band in our DFT code, 2 runs (271 atoms): 1,512 to 1,995 s each on 16 vCPUs (AMD EPYC).", "HSE06 relaxation in our DFT code (270 atoms): 19 s on one H200.", "HSE06 single point with a search for lower states in our DFT code, 5 runs (269 to 271 atoms): 35 to 41 s each on one H200.", "HSE06 relaxation of a reaction's end in our DFT code, 3 runs (269 to 271 atoms): 16 to 21 s each on one H200.", "HSE06 elastic band in our DFT code (271 atoms): 154 s on one H100.", "HISS single point with a search for lower states in our DFT code, 3 runs (270 to 271 atoms): 60 to 80 s each on one H100.", "HISS single point with a search for lower states in our DFT code, 2 runs (269 to 271 atoms): 65 to 67 s each on one H200.", "RPBE single point with a search for lower states in our DFT code, 5 runs (269 to 271 atoms): 80 to 139 s each on 16 vCPUs (AMD EPYC, Intel Xeon).", "r²SCAN+rVV10 single point with a search for lower states in our DFT code, 5 runs (269 to 271 atoms): 106 to 289 s each on 16 vCPUs (AMD EPYC, Intel Xeon).", "r²SCAN displacements of hydrogen in our DFT code, 3 runs (271 atoms): 334 to 508 s each on 16 vCPUs (AMD EPYC, Intel Xeon)."]}